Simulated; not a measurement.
{"formula": "Sc2MnIr5B2", "space_group": "P4/mbm", "property": "a calculation that gave no result", "of": {"calculation": "magnetocrystalline anisotropy", "settings": {"functional": "r2SCAN", "self-consistent": false}}, "method": {"name": "magnetocrystalline anisotropy, for the crystal as relaxed in r²SCAN", "program": "dft"}, "notes": ["The remaining notes are on the crystal's structure and ground state.", "r²SCAN can give a metal moments that are too large, or that the real one lacks, and can choose the wrong order."], "structure": {"cell": {"a": 9.395, "c": 3.038}, "sites": [["Sc", "4g", 0.1765, 0.6765, 0], ["Mn", "2a", 0, 0, 0], ["Ir", "2c", 0, 0.5, 0.5], ["Ir", "8j", 0.0702, 0.2179, 0.5], ["B", "4g", 0.3754, 0.8754, 0]], "relaxed_in": "r²SCAN", "starting_structure": "a calculated one from the Materials Project"}, "ground_state": {"method": "r²SCAN", "program": "dft", "energy_above_hull_meV_per_atom": 0, "magnetic_order": "antiferromagnetic"}, "notes_on_the_results": {"notes": ["The anisotropy is not settled, since spin–orbit coupling cants the spins or mixes the levels too strongly for second variation to hold. Second variation gives K = 4.84 MJ/m³, which isn't given as a value. Spin–orbit coupling is added to the collinear state by second variation. In r²SCAN the spin moments within atomic spheres are Mn ±3.75, Ir2 ±0.10 μB. The finest k-mesh has 1,296 points, with 150 empty bands and a smearing of 0.1 eV."]}, "run_times": {"this_calculation": ["r²SCAN single point with force-theorem magnetic anisotropy, 2 runs (20 atoms, 162 k-points, spin-polarised): 62 s and 12 min (1,296-point k-mesh for the non-self-consistent bands) on 16 vCPUs (Intel Xeon).", "pymatgen, Ewald sums of magnetic dipoles: 1 s on 4 vCPUs (AMD EPYC).", "Together these used 3.5 vCPU-hours."]}}